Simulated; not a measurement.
{"formula": "PrCoGe2", "space_group": "Cmcm", "property": "magnetic ground state among collinear orders", "method": {"name": "r²SCAN", "program": "our DFT code", "known_error": "On metals of V to Ni other than oxides and halides in our tests, it told rightly whether a magnet has a net moment or is an antiferromagnet in 82 of 96, made strong magnets' net moments 14% too large on average, and gave moments to 13 of 22 that have no magnetic order. Its competing phases and elements may have used any of our builds. Put on one zero, their energies agreed within 0.13 meV per atom in nine of ten, but about one magnetic run in fifty ended in another state."}, "notes": ["The moments are spins alone, and a site's is that within a sphere whose radius is about 0.4 of its atom's shortest bond.", "Pr is calculated as trivalent, with its 4f electrons held in the core, so their moment and levels are left out. Its PAW file is pslibrary's, regenerated with an added f projector that was set by agreement with VASP.", "Plain r²SCAN's moments in the antiferromagnetic metals that we tested were about right where the measured ones are large, but 1 to 2 μB too high where those are about 2 μB or less. Plain r²SCAN also gives moments, small or large, to many metals that have no magnetic order."], "caution": "Some of these results are doubtful; see the notes after them.", "values": {"magnetic_order_without_4f_moments": "antiferromagnetic", "kind_of_order_is_decided_in_this_method": true, "net_moment_without_4f_moments_μB_per_formula_unit": 0.0, "site_moments_without_4f_moments_μB": {"Co": [0.78, -0.78]}, "list_of_orders": [{"order": "the ground state's order (spins opposed in half of the Co–Co pairs at 3.72 Å)", "energy_meV_per_magnetic_atom": -3.6}, {"order": "no moments", "energy_meV_per_magnetic_atom": 0}]}, "structure": {"cell": {"a": 4.275, "b": 16.745, "c": 4.205}, "sites": [["Pr", "4c", 0, 0.1091, 0.25], ["Co", "4c", 0, 0.318, 0.25], ["Ge", "4c", 0, 0.4549, 0.25], ["Ge", "4c", 0, 0.7499, 0.25]], "relaxed_in": "r²SCAN", "starting_structure": "a calculated one from the Materials Project"}, "ground_state": {"method": "r²SCAN", "program": "our DFT code", "energy_above_hull_meV_per_atom": 0}, "notes_on_the_results": {"notes": ["By their coarse meshes of k-points, the list's energies can be several meV off.", "Spins are opposed in half of the Co–Co pairs at 3.76 Å and in all at 4.20 Å. The spins form alternating (111) layers, 3.0 Å apart. Only some starts reach its moments, and DFT often gives such a metal moments that the real one lacks, so this one's may not be real.", "This is the lowest state found from 11 collinear starts. The list's distances and energies, per Co, are from rougher runs with fewer k-points, on the structure relaxed from parallel spins. With the two compared states relaxed and with the full k-points, this state lies 8.4 meV per Co below the state without moments."]}}